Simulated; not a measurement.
{"layers_of": "NH2", "formula": "H2N", "series": "Only the coverage changes.", "face": "Ir(211)", "about": "Part of a network of reactions for the thermal atomic layer deposition of Ir on itself. The slab was cut from the crystal at rev-vdW-DF2's lattice (a = 3.859 Å), and is 8.5 Å thick, with its lowest 50% of atoms held. It has (111) terraces three atoms wide, between (100) steps. In rev-vdW-DF2's tests of this slab with Cl, CO and an adatom, a finer k-mesh than the energies' moved an energy of adsorption by up to 0.008 eV (0.4%), a wider cell (where the site was the same) by 0.009 eV (0.5%), and more held layers by 0.02 eV (1.2%), where the percentages are of those energies' mean size.", "method": "Plane-wave PAW DFT in our DFT code. rev-vdW-DF2 made the structures and vibrations, from starts that learned potentials proposed, and r²SCAN+rVV10, optB88-vdW and RPBE are single points on those structures. optB88-vdW is close kin to rev-vdW-DF2, so their agreement shows little. RPBE has no dispersion, so it binds large fragments too weakly, to the slab and to each other. A star marks what is adsorbed. Energies are electronic, with no zero-point energy unless they say so. PET-MAD ran with D3 dispersion. The slab is Ir72, with its lowest 36 atoms held, in a cell of 1.09 nm² by 25 Å, with a dipole correction. Its k-mesh is 2×2 shifted for structures and 3×3 shifted for energies, which are extrapolated from a Gaussian smearing of 0.2 eV. Each energy had a search for lower electronic states. rev-vdW-DF2's also tested for a magnet, and the other methods have spin only where it found one. Each layer is the lowest that was found with every copy whole and touching the slab, and with no atom of the slab over about 1.8 Å from its site. It has to repeat with the cell, so an order that doesn't fit is missed. Copies may not come within bonding distance, of about 1.25 single bonds, except by metal, Si or B atoms, or as bare P. Nothing here tests a layer against breaking up, or against a compound of the film.", "known_errors": ["Against 9 binding energies of H, O and small molecules on Ru, Rh and Ir, derived from measurements, the mean absolute error was 0.33 eV (29% of the mean size) in rev-vdW-DF2, 0.49 (43%) in r²SCAN+rVV10, 0.33 (29%) in optB88-vdW and 0.29 (25%) in RPBE. In rev-vdW-DF2, all of them were too strong. RPBE's error is mostly that of NH₃ and two alkanes, which it binds too weakly or not at all. In rev-vdW-DF2, 7 differences between them of over 0.2 eV (0.61 on average) were 25% off, and 100% had the right sign. So rev-vdW-DF2 missed our pass mark (0.2 eV and 25%, with differences under 50% off and 85% right in sign). Trends between faces are barely tested. No measured case had a halogen, a precursor or a large ligand, or was on Mo or a compound.", "Against the 7 densest layers seen in vacuum on Ru and Rh, the mean absolute error was 0.10 of a layer (17% of the mean size) in rev-vdW-DF2, 0.14 (23%) in r²SCAN+rVV10, 0.10 (17%) in optB88-vdW and 0.08 (14%) in RPBE. Ours end where one more molecule binds by under 30 kT, partly at assumed temperatures, and Cl's and Br's were 56% and 31% too dense in rev-vdW-DF2, though slow sticking may limit the measured ones. Against 2 measured falls of binding with coverage on Ru, the mean absolute error was 0.18 eV (41% of the mean size) in rev-vdW-DF2, 0.15 (34%) in r²SCAN+rVV10, 0.18 (40%) in optB88-vdW and 0.07 (16%) in RPBE. So rev-vdW-DF2 met our pass mark (20% in the layers, and 0.2 eV and 50% in the falls). No measured case was of a large ligand, or on Mo or a compound.", "For 42 random fragments and faces, a search twice as long from another seed differed by 0.010 eV a copy on average over 216 counts (4% of their mean change with coverage), and 0.24 at worst, where no atom of the slab had moved by over 0.8 Å. Where one had, it was 0.037 eV a copy on average over 69 counts (11% of their mean change with coverage), and 0.23 at worst.", "In 54 random cases with no spin in the narrower cells, VASP's r²SCAN+rVV10 gave the changes in a copy's mean energy with coverage within 0.011 eV of this program's on average (2.4% of their mean size), and 0.05 eV at worst."], "search": "At each count the learned potential PET-MAD began 64 to 96 relaxations, of ordered and random arrangements and of changes to the lowest. Another learned potential also ranked the lowest, with short anneals. DFT relaxed up to 6 of each count, and a lower one may exist.", "reaction": "NH3(g) → NH2* + 0.5 H2(g)", "how_to_read": "A further copy's energy is the mean for those added since the row before. Structures have z from the clean slab's highest atom. Distances between copies leave out H. Only the last listed copy vibrates, with everything else still, and it needn't be a typical one.", "clean_face_in_rev-vdW-DF2": {"sides_Å": [[10.57, 0.0], [-2.11, 10.35]], "repeats_of_its_smallest_cell": 6, "work_function_eV": 5.53, "highest_atoms_Å": "Ir 5.99 0.87 -2.24; Ir 5.99 9.50 -2.24; Ir 3.88 2.59 -2.25; Ir 8.11 7.77 -2.24; Ir -0.35 6.05 -2.25; Ir 1.77 4.32 -2.24; Ir 0.00 8.63 -1.35; Ir 2.11 6.90 -1.35; Ir 0.00 0.00 -1.35; Ir 4.23 5.18 -1.35; Ir 6.34 3.45 -1.35; Ir 8.45 1.72 -1.35; Ir 2.45 9.48 -0.72; Ir 4.57 7.75 -0.72; Ir 2.45 0.85 -0.72; Ir 6.68 6.03 -0.72; Ir 8.79 4.30 -0.72; Ir 0.34 2.57 -0.72; Ir 4.87 1.65 0.00; Ir 6.98 -0.08 0.00; Ir 2.76 3.38 0.00; Ir 6.98 8.55 0.00; Ir -1.47 6.83 0.00; Ir 0.64 5.10 0.00"}, "layers": [{"copies": 1, "per_nm²": 0.9, "each_further_copy_eV": {"rev-vdW-DF2": -1.3, "r²SCAN+rVV10": -1.43, "optB88-vdW": -1.29, "RPBE": -0.83, "range": "0.60 eV, 49% of their mean size (0.14 eV without RPBE)", "signs": "agree"}, "in_rev-vdW-DF2": {"copies_by_their_bonds": {"N to 2 Ir": 1}, "bonds_to_the_slab_Å": {"N–Ir": "2.08"}, "mean_bader_charge_e": -0.22, "work_function_eV": 4.97, "largest_move_of_a_slab_atom_Å": 0.06, "the_last_copy's_wavenumbers_cm-1": "91 352 507 674 754 789 1494 3356 3450", "structure_Å": "N 1.93 4.53 1.58; H 2.54 5.26 1.96; H 1.50 4.00 2.34"}}, {"copies": 4, "per_nm²": 3.7, "each_further_copy_eV": {"rev-vdW-DF2": -0.96, "r²SCAN+rVV10": -1.09, "optB88-vdW": -0.95, "RPBE": -0.47, "range": "0.62 eV, 71% of their mean size (0.14 eV without RPBE)", "signs": "agree"}, "mean_of_all_copies_eV": {"rev-vdW-DF2": -1.05, "r²SCAN+rVV10": -1.17, "optB88-vdW": -1.03, "RPBE": -0.56}, "in_rev-vdW-DF2": {"copies_by_their_bonds": {"N to 2 Ir": 4}, "bonds_to_the_slab_Å": {"N–Ir": "2.05 to 2.12"}, "to_the_nearest_other_copy_Å": "3.02 to 3.03", "mean_bader_charge_e": -0.26, "work_function_eV": 3.51, "largest_move_of_a_slab_atom_Å": 0.16, "the_last_copy's_wavenumbers_cm-1": "86 365 510 673 745 792 1489 3348 3442", "structure_Å": "N 5.99 1.08 1.64; H 6.56 1.80 2.11; H 5.52 0.50 2.34; N 6.48 9.91 1.48; H 7.14 10.69 1.59; H 6.18 9.56 2.39; N 2.26 4.74 1.47; H 2.92 5.52 1.57; H 1.97 4.40 2.39; N -0.36 6.25 1.65; H -0.84 5.66 2.33; H 0.21 6.96 2.12"}}, {"copies": 6, "per_nm²": 5.5, "each_further_copy_eV": {"rev-vdW-DF2": -0.45, "r²SCAN+rVV10": -0.59, "optB88-vdW": -0.41, "RPBE": 0.13, "range": "0.72 eV, 182% of their mean size (0.18 eV without RPBE)", "signs": "differ, but only by RPBE's"}, "mean_of_all_copies_eV": {"rev-vdW-DF2": -0.85, "r²SCAN+rVV10": -0.98, "optB88-vdW": -0.82, "RPBE": -0.33}, "in_rev-vdW-DF2": {"copies_by_their_bonds": {"N to 2 Ir": 6}, "bonds_to_the_slab_Å": {"N–Ir": "2.07 to 2.09"}, "to_the_nearest_other_copy_Å": "3.04", "mean_bader_charge_e": -0.28, "work_function_eV": 2.81, "largest_move_of_a_slab_atom_Å": 0.16, "the_last_copy's_wavenumbers_cm-1": "164 365 499 698 747 799 1482 3320 3423", "structure_Å": "N 5.80 0.64 1.73; H 6.26 1.19 2.46; H 5.21 -0.09 2.14; N 0.26 6.79 1.28; H 0.90 7.58 1.12; H 0.12 6.62 2.28; N 4.49 3.34 1.28; H 5.13 4.13 1.12; H 4.35 3.17 2.28; N 7.92 7.54 1.73; H 8.37 8.10 2.46; H 7.33 6.82 2.14; N 6.60 10.24 1.28; H 7.24 11.03 1.12; H 6.46 10.07 2.28; N 1.58 4.09 1.73; H 2.03 4.64 2.46; H 0.99 3.36 2.14"}}, {"copies": 8, "per_nm²": 7.3, "each_further_copy_eV": {"rev-vdW-DF2": 0.05, "r²SCAN+rVV10": -0.04, "optB88-vdW": 0.04, "RPBE": 0.7, "range": "0.74 eV, 357% of their mean size (0.09 eV without RPBE)", "signs": "differ"}, "mean_of_all_copies_eV": {"rev-vdW-DF2": -0.62, "r²SCAN+rVV10": -0.75, "optB88-vdW": -0.61, "RPBE": -0.07}, "in_rev-vdW-DF2": {"copies_by_their_bonds": {"N to 2 Ir": 8}, "bonds_to_the_slab_Å": {"N–Ir": "2.06 to 2.17"}, "to_the_nearest_other_copy_Å": "3.01 to 3.11", "mean_bader_charge_e": -0.3, "work_function_eV": 2.5, "largest_move_of_a_slab_atom_Å": 0.28, "the_last_copy's_wavenumbers_cm-1": "192 433 489 705 826 876 1469 3253 3367", "structure_Å": "N 9.59 2.98 0.92; H 9.04 2.15 1.18; H 10.06 3.37 1.75; N 3.12 8.27 0.92; H 2.41 7.57 1.18; H 3.40 8.81 1.75; N -1.80 8.59 1.26; H -1.16 9.37 1.06; H -1.91 8.45 2.27; N 5.91 9.37 1.75; H 6.41 9.90 2.47; H 5.35 8.63 2.19; N -0.46 5.94 1.75; H -0.03 6.54 2.47; H -1.07 5.25 2.19; N 3.67 2.34 1.74; H 4.11 2.88 2.49; H 3.07 1.60 2.13; N 2.44 5.07 1.29; H 3.19 5.76 1.14; H 2.30 4.89 2.29; N 6.59 1.68 1.29; H 7.12 2.55 1.14; H 6.44 1.51 2.29"}}, {"copies": 10, "per_nm²": 9.1, "each_further_copy_eV": {"rev-vdW-DF2": 0.11, "r²SCAN+rVV10": 0.13, "optB88-vdW": 0.06, "RPBE": 0.7, "range": "0.64 eV, 256% of their mean size (0.07 eV without RPBE)", "signs": "agree"}, "mean_of_all_copies_eV": {"rev-vdW-DF2": -0.47, "r²SCAN+rVV10": -0.57, "optB88-vdW": -0.47, "RPBE": 0.08}, "in_rev-vdW-DF2": {"copies_by_their_bonds": {"N to 2 Ir": 6, "N to 1 Ir": 4}, "bonds_to_the_slab_Å": {"N–Ir": "2.04 to 2.09"}, "to_the_nearest_other_copy_Å": "2.73 to 2.86", "mean_bader_charge_e": -0.29, "work_function_eV": 3.12, "largest_move_of_a_slab_atom_Å": 0.23, "the_last_copy_is_bonded": "N to 2 Ir", "the_last_copy's_wavenumbers_cm-1": "141 431 514 716 812 836 1467 3238 3376", "structure_Å": "N 7.92 7.55 1.69; H 8.35 8.06 2.47; H 7.27 6.79 1.99; N -0.02 10.56 1.29; H -0.93 10.08 1.30; H 0.67 9.83 1.52; N 4.08 7.26 1.32; H 4.94 6.96 1.80; H 3.72 8.09 1.80; N -0.15 2.08 1.32; H 0.72 1.78 1.80; H -0.51 2.91 1.81; N 6.32 5.38 1.29; H 5.41 4.90 1.30; H 7.01 4.65 1.52; N 8.72 -0.18 1.37; H 9.35 0.69 1.37; H 8.52 -0.47 2.33; N 3.70 2.37 1.69; H 4.13 2.89 2.47; H 3.04 1.61 1.99; N 6.56 1.68 1.36; H 7.25 2.44 1.23; H 6.40 1.50 2.36; N 2.38 4.99 1.37; H 3.01 5.86 1.37; H 2.18 4.71 2.33; N 0.22 6.86 1.36; H 0.91 7.61 1.23; H 0.06 6.68 2.36"}}, {"copies": 12, "per_nm²": 11.0, "each_further_copy_eV": {"rev-vdW-DF2": 0.13, "r²SCAN+rVV10": 0.06, "optB88-vdW": 0.13, "RPBE": 0.85, "range": "0.79 eV, 270% of their mean size (0.07 eV without RPBE)", "signs": "agree"}, "mean_of_all_copies_eV": {"rev-vdW-DF2": -0.37, "r²SCAN+rVV10": -0.47, "optB88-vdW": -0.37, "RPBE": 0.21}, "in_rev-vdW-DF2": {"copies_by_their_bonds": {"N to 1 Ir": 6, "N to 2 Ir": 6}, "bonds_to_the_slab_Å": {"N–Ir": "2.04 to 2.08"}, "to_the_nearest_other_copy_Å": "2.71 to 2.94", "mean_bader_charge_e": -0.29, "work_function_eV": 3.21, "largest_move_of_a_slab_atom_Å": 0.26, "the_last_copy_is_bonded": "N to 2 Ir", "the_last_copy's_wavenumbers_cm-1": "237 431 528 779 862 1047 1522 2901 3330", "structure_Å": "N 6.11 5.39 1.22; H 5.23 5.88 1.48; H 5.84 4.40 1.13; N -0.23 10.57 1.22; H -1.11 11.05 1.48; H -0.50 9.58 1.13; N 4.23 7.44 1.35; H 5.07 7.70 1.89; H 3.47 8.09 1.65; N 8.34 3.80 1.28; H 7.86 2.89 1.27; H 7.65 4.47 1.65; N 2.00 8.98 1.28; H 1.31 9.65 1.65; H 1.52 8.07 1.27; N 5.97 0.73 1.69; H 6.41 1.28 2.44; H 5.38 -0.04 2.07; N 2.44 5.11 1.33; H 3.13 5.91 1.31; H 2.24 4.87 2.31; N 0.01 2.26 1.35; H 0.84 2.52 1.89; H -0.75 2.91 1.65; N 3.66 2.42 1.68; H 4.08 2.93 2.47; H 3.08 1.62 1.99; N 7.89 7.60 1.68; H 8.30 8.11 2.47; H 7.31 6.79 1.99; N -0.37 5.90 1.69; H 0.07 6.45 2.44; H -0.96 5.14 2.07; N 6.67 10.29 1.33; H 7.35 11.09 1.31; H 6.47 10.05 2.31"}}, {"copies": 14, "per_nm²": 12.8, "each_further_copy_eV": {"rev-vdW-DF2": 1.18, "r²SCAN+rVV10": 0.97, "optB88-vdW": 1.26, "RPBE": 2.08, "range": "1.11 eV, 81% of their mean size (0.29 eV without RPBE)", "signs": "agree"}, "mean_of_all_copies_eV": {"rev-vdW-DF2": -0.15, "r²SCAN+rVV10": -0.26, "optB88-vdW": -0.14, "RPBE": 0.48}, "in_rev-vdW-DF2": {"copies_by_their_bonds": {"N to 2 Ir": 8, "N to 1 Ir": 6}, "bonds_to_the_slab_Å": {"N–Ir": "1.97 to 2.10"}, "to_the_nearest_other_copy_Å": "2.57 to 2.89", "mean_bader_charge_e": -0.3, "work_function_eV": 2.84, "largest_move_of_a_slab_atom_Å": 0.3, "the_last_copy_is_bonded": "N to 2 Ir", "the_last_copy's_wavenumbers_cm-1": "338 568 675 831 986 1152 1525 2318 3380", "structure_Å": "N 6.11 5.46 1.28; H 6.77 5.76 2.00; H 5.20 5.85 1.53; N 1.89 0.28 1.28; H 2.55 0.58 2.00; H 0.97 0.68 1.53; N 4.37 7.48 1.41; H 5.30 7.64 1.81; H 3.80 8.25 1.78; N 8.52 3.80 1.38; H 8.46 2.79 1.52; H 7.63 4.20 1.69; N 2.18 8.98 1.38; H 1.29 9.38 1.69; H 2.12 7.97 1.52; N 5.95 0.62 1.72; H 6.36 1.22 2.45; H 5.39 -0.19 2.07; N 2.46 5.18 1.30; H 3.14 5.97 1.26; H 2.27 4.96 2.29; N 0.14 2.30 1.41; H 1.08 2.46 1.81; H -0.43 3.07 1.78; N 3.76 2.64 1.76; H 4.37 3.27 2.30; H 3.20 2.09 2.42; N 7.99 7.82 1.76; H 8.60 8.45 2.30; H 7.43 7.27 2.42; N -0.39 5.80 1.72; H 0.02 6.39 2.45; H -0.95 4.99 2.07; N 8.80 0.00 1.30; H 9.48 0.79 1.26; H 8.61 -0.22 2.29; N -0.22 8.20 0.45; H -0.41 9.12 0.99; H 0.65 7.79 0.78; N 6.12 3.03 0.45; H 6.99 2.61 0.78; H 5.93 3.95 0.99"}}, {"copies": 16, "per_nm²": 14.6, "each_further_copy_eV": {"rev-vdW-DF2": 1.56, "r²SCAN+rVV10": 1.36, "optB88-vdW": 1.64, "RPBE": 2.51, "range": "1.15 eV, 65% of their mean size (0.28 eV without RPBE)", "signs": "agree"}, "mean_of_all_copies_eV": {"rev-vdW-DF2": 0.06, "r²SCAN+rVV10": -0.06, "optB88-vdW": 0.08, "RPBE": 0.73}, "in_rev-vdW-DF2": {"copies_by_their_bonds": {"N to 2 Ir": 10, "N to 1 Ir": 6}, "bonds_to_the_slab_Å": {"N–Ir": "1.99 to 2.13"}, "to_the_nearest_other_copy_Å": "2.59 to 2.85", "mean_bader_charge_e": -0.31, "work_function_eV": 2.7, "largest_move_of_a_slab_atom_Å": 0.28, "the_last_copy_is_bonded": "N to 2 Ir", "the_last_copy's_wavenumbers_cm-1": "368 573 646 888 988 1026 1634 2722 3320", "structure_Å": "N 8.24 10.02 0.51; H 9.09 9.66 0.91; H 8.04 10.85 1.09; N 5.84 0.68 1.75; H 6.34 1.28 2.42; H 5.31 -0.11 2.17; N 0.21 2.41 1.45; H 1.18 2.36 1.75; H -0.02 3.36 1.76; N 5.88 9.36 1.81; H 6.42 10.02 2.38; H 5.36 8.72 2.42; N 6.20 5.66 1.43; H 5.22 5.39 1.53; H 6.74 4.87 1.78; N 2.16 0.33 1.40; H 3.01 0.53 1.92; H 1.39 0.80 1.89; N 3.74 2.66 1.78; H 4.35 3.28 2.33; H 3.16 2.12 2.43; N -0.26 5.93 1.78; H 0.23 6.64 2.33; H -0.66 5.24 2.43; N 7.96 7.59 1.75; H 8.44 8.20 2.42; H 7.28 6.91 2.17; N 4.13 7.21 1.30; H 5.02 6.99 1.75; H 3.73 8.04 1.74; N 2.20 8.93 1.43; H 1.31 9.30 1.78; H 2.13 7.92 1.53; N -0.14 8.19 0.44; H -0.17 9.04 1.07; H 0.74 7.70 0.64; N 2.44 5.15 1.28; H 3.14 6.01 1.27; H 2.24 4.90 2.26; N 8.17 1.44 0.51; H 7.65 2.21 0.92; H 9.02 1.42 1.08; N 8.35 3.90 1.40; H 8.38 4.78 1.92; H 8.97 3.25 1.88; N 5.94 3.22 0.44; H 5.29 3.99 0.64; H 6.77 3.36 1.07"}}, {"copies": 18, "per_nm²": 16.4, "each_further_copy_eV": {"rev-vdW-DF2": 3.26, "r²SCAN+rVV10": 3.52, "optB88-vdW": 3.12, "RPBE": 3.75, "range": "0.63 eV, 18% of their mean size (0.40 eV without RPBE)", "signs": "agree"}, "mean_of_all_copies_eV": {"rev-vdW-DF2": 0.42, "r²SCAN+rVV10": 0.34, "optB88-vdW": 0.42, "RPBE": 1.07}, "in_rev-vdW-DF2": {"copies_by_their_bonds": {"N to 2 Ir": 10, "N to 1 Ir": 8}, "bonds_to_the_slab_Å": {"N–Ir": "1.95 to 2.12"}, "to_the_nearest_other_copy_Å": "2.51 to 2.73", "mean_bader_charge_e": -0.31, "work_function_eV": 3.2, "largest_move_of_a_slab_atom_Å": 0.65, "the_last_copy_is_bonded": "N to 2 Ir", "the_last_copy's_wavenumbers_cm-1": "393 584 703 784 957 1021 1489 3338 3577", "structure_Å": "N 0.92 5.28 2.56; H 0.18 4.94 3.19; H 1.02 6.28 2.74; N 7.30 8.77 2.55; H 6.55 8.51 3.20; H 7.52 9.75 2.74; N 5.33 2.06 2.49; H 4.83 1.56 3.24; H 5.13 3.06 2.65; N 8.17 1.49 0.74; H 7.66 2.08 1.42; H 9.02 1.27 1.28; N 3.75 4.98 1.39; H 3.84 4.73 2.38; H 4.65 5.29 1.01; N -0.42 8.42 1.38; H -0.34 8.16 2.37; H 0.50 8.68 1.00; N 7.64 4.66 0.94; H 7.05 3.99 1.44; H 8.10 5.30 1.68; N 3.48 8.08 0.96; H 2.99 7.30 1.40; H 3.91 8.70 1.71; N 1.41 1.13 0.92; H 1.01 0.29 1.32; H 1.81 1.76 1.69; N 6.02 6.69 1.43; H 6.62 6.34 2.19; H 5.04 6.74 1.74; N 1.86 10.14 1.49; H 2.49 9.79 2.23; H 0.89 10.15 1.80; N -0.29 3.16 1.39; H 0.29 2.85 2.18; H -1.28 3.20 1.64; N 2.44 3.00 2.26; H 3.29 2.72 2.75; H 2.06 3.86 2.70; N -1.79 6.49 2.24; H -0.93 6.26 2.74; H -2.20 7.35 2.66; N 4.64 10.04 2.23; H 5.55 9.83 2.63; H 4.37 10.96 2.62; N 1.68 6.41 0.35; H 2.54 6.00 0.81; H 1.30 7.21 0.85; N -2.49 9.82 0.31; H -1.62 9.38 0.73; H -2.74 10.64 0.85; N 5.80 3.04 0.23; H 6.69 2.81 0.63; H 5.40 3.85 0.70"}}, {"copies": 19, "per_nm²": 17.4, "mean_of_all_copies_eV": {"rev-vdW-DF2": 0.4, "r²SCAN+rVV10": 0.33, "optB88-vdW": 0.37, "RPBE": 1.0}, "in_rev-vdW-DF2": {"copies_by_their_bonds": {"N to 2 Ir": 12, "N to 1 Ir": 7}, "bonds_to_the_slab_Å": {"N–Ir": "2.00 to 2.40"}, "to_the_nearest_other_copy_Å": "2.44 to 2.80", "mean_bader_charge_e": -0.31, "work_function_eV": 3.36, "largest_move_of_a_slab_atom_Å": 1.66, "the_last_copy_is_bonded": "N to 2 Ir", "the_last_copy's_wavenumbers_cm-1": "320 486 592 813 869 1032 1582 2773 3344", "structure_Å": "N 4.97 9.85 3.22; H 4.54 9.29 3.96; H 6.00 9.92 3.36; N 5.96 6.52 1.64; H 4.95 6.69 1.78; H 6.28 5.84 2.34; N 1.58 10.02 2.78; H 2.20 9.91 3.59; H 0.73 10.45 3.17; N 3.76 4.85 0.56; H 3.49 5.76 0.95; H 4.65 4.65 1.02; N 2.30 4.53 2.87; H 2.91 4.12 3.59; H 2.65 5.49 2.74; N 7.49 9.30 2.98; H 7.53 8.64 3.77; H 8.46 9.65 2.91; N -0.02 9.56 0.53; H 0.68 9.37 1.27; H -0.97 9.47 0.90; N 7.52 0.80 0.61; H 6.72 1.43 0.48; H 7.95 1.11 1.50; N -0.15 5.11 2.10; H 0.64 4.71 2.66; H -0.20 6.05 2.49; N 5.86 1.83 2.89; H 6.55 1.09 3.14; H 5.32 1.88 3.77; N 7.77 9.95 0.44; H 6.86 10.43 0.35; H 8.25 10.56 1.12; N -1.84 7.31 1.87; H -2.03 6.56 2.55; H -1.20 7.96 2.36; N 7.56 4.68 0.98; H 7.07 3.87 1.39; H 8.18 5.06 1.71; N 5.41 2.61 0.34; H 4.46 2.96 0.14; H 5.74 3.11 1.18; N 3.56 2.41 2.31; H 2.99 2.04 3.09; H 4.26 3.04 2.74; N 1.00 1.99 1.53; H 1.45 1.08 1.64; H 0.30 2.14 2.26; N 9.43 3.03 0.87; H 8.80 2.27 1.12; H 9.70 3.68 1.66; N 3.49 7.82 2.35; H 4.00 7.64 3.22; H 2.59 8.22 2.66; N 1.67 6.90 0.62; H 1.02 7.65 0.88; H 2.46 6.94 1.32"}}], "denser_layers": "The search stopped once further copies bound over 3.5 eV more weakly than a lone one on PET-MAD. The last rows may lie past any real saturation.", "unevenness": "In rev-vdW-DF2 these counts lie above patches of a thinner and a denser layer: 18 (2.14 eV a cell). Either the copies gather into islands, or the denser layer rebuilds the face, or the cell or the search missed a lower arrangement.", "lower_structures": ["In rev-vdW-DF2, with 16 in the cell, a start in which two copies came within bonding distance ended 0.73 eV a cell lower, so that layer is at best metastable.", "In rev-vdW-DF2, with 18 in the cell, a start in which two copies came within bonding distance ended 5.58 eV a cell lower, so that layer is at best metastable.", "In rev-vdW-DF2, with 19 in the cell, a start in which two copies came within bonding distance ended 0.16 eV a cell lower, so that layer is at best metastable."], "whether_the_methods_agree_on_further_copies": {"margin_eV": 0.05, "on_each_member's_sign": {"agree": 7, "disagree": 1, "too_close_to_tell": 1}, "on_each_pair's_order": {"agree": 34, "disagree": 1, "too_close_to_tell": 1}}, "doubts": ["Some of these results are doubtful; see the notes after them."], "notes_on_the_results": {"doubts": ["With 19 in the cell, atoms of the slab move by up to 1.7 Å, which the listed structures don't show. So those energies include a lifting of atoms or a rebuilding of the face, which wasn't searched for itself. They can lie several eV a cell above the lowest, so no further copy's energy is listed between such a row and the next."]}, "run_times": ["a search for a fragment's layers with the learned potential PET-MAD (138 atoms): 4,788 s on 16 vCPUs (AMD EPYC).", "anneals by molecular dynamics, and relaxations with a learned potential, and not DFT, 10 runs (75 to 129 atoms): 53 to 120 s each on one shared H100.", "relaxations with a learned potential, and not DFT, 10 runs (75 to 129 atoms): 1 to 2 s each on one shared H100.", "rev-vdW-DF2 relaxation of a slab in our DFT code, 42 runs (72 to 129 atoms): 37 to 431 s each on 16 vCPUs (AMD EPYC, Intel Xeon).", "rev-vdW-DF2 single point on a slab in our DFT code, with a search for lower electronic states, 12 runs (72 to 129 atoms): 23 to 637 s each on 16 vCPUs (AMD EPYC).", "r²SCAN+rVV10 single point on a slab in our DFT code, with a search for lower electronic states, 11 runs (72 to 129 atoms): 120 to 445 s each on 16 vCPUs (AMD EPYC, Intel Xeon).", "optB88-vdW single point on a slab in our DFT code, with a search for lower electronic states, 11 runs (72 to 129 atoms): 48 to 104 s each on 16 vCPUs (AMD EPYC, Intel Xeon).", "RPBE single point on a slab in our DFT code, with a search for lower electronic states, 11 runs (72 to 129 atoms): 37 to 80 s each on 16 vCPUs (AMD EPYC).", "rev-vdW-DF2 force constants of an adsorbate by finite differences in our DFT code, 10 runs (75 to 129 atoms): 293 to 587 s each on 16 vCPUs (AMD EPYC)."]}